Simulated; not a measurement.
{"material": "amorphous W₆₃Ir₃₇", "nominal_atomic_percent": {"Ir": 37.0, "W": 63.0}, "how_its_cells_were_made": "The learned potential PET-MAD-S 1.6 cooled 6 melts of about 100 atoms (starting temperature 2900 to 3000 K) at 24 to 210 K/ps, with its pressure corrected to DFT's, to 45% of their starting temperature, and then to 300 K in a few ps. VASP, in r²SCAN at one k-point, without spin, then relaxed each glass's atoms and volume at 0 K. So fast a quench leaves more disorder than a real glass has, and the composition may really crystallise or unmix.", "cell": "Number 2 of 5. One cell's values scatter about the glass's.", "atoms_in_the_cell": {"Ir": 38, "W": 64}, "structure": {"method": "A learned potential's quench, relaxed in r²SCAN by VASP.", "cubic_cell_side_angstrom": 11.726, "positions_angstrom": {"Ir": [[6.86, 0.4, 5.37], [9.64, 3.72, 11.61], [9.84, 2.49, 2.24], [7.02, 9.2, 4.52], [4.21, 9.31, 4.24], [2.38, 1.1, 7.42], [1.64, 0.45, 9.99], [1.14, 7.32, 10.39], [9.98, 9.97, 8.04], [5.14, 1.49, 1.05], [5.18, 3.95, 11.37], [11.36, 3.91, 4.23], [2.88, 1.5, 2.4], [1.43, 3.83, 1.94], [7.3, 3.05, 0.89], [6.01, 7.23, 7.74], [4.34, 11.65, 10.52], [6.36, 4.54, 3.15], [3.36, 4.9, 9.69], [11.07, 8.31, 5.92], [8.18, 8.09, 9.0], [9.85, 7.33, 1.26], [5.54, 6.36, 1.21], [9.14, 1.76, 9.65], [7.97, 11.17, 2.98], [10.15, 6.53, 4.03], [4.49, 9.17, 6.96], [2.25, 0.42, 4.8], [0.83, 6.61, 1.2], [3.01, 8.2, 1.98], [7.02, 2.58, 8.07], [1.58, 8.09, 7.67], [2.45, 9.69, 11.08], [6.68, 5.97, 5.43], [8.99, 9.93, 0.84], [0.52, 8.05, 3.4], [2.93, 4.02, 7.17], [0.38, 3.52, 6.89]], "W": [[10.18, 8.66, 10.63], [3.79, 6.8, 6.2], [6.47, 10.86, 0.32], [2.02, 8.89, 5.26], [2.36, 5.91, 3.31], [1.48, 2.91, 9.21], [8.11, 10.74, 9.86], [11.27, 0.86, 8.37], [4.87, 6.83, 3.62], [7.07, 3.4, 5.56], [4.35, 4.54, 5.01], [7.71, 7.02, 3.15], [2.17, 3.12, 4.6], [8.73, 0.9, 0.43], [7.89, 5.52, 0.91], [11.52, 2.05, 11.39], [8.51, 7.68, 6.25], [3.14, 5.83, 0.33], [10.67, 11.33, 10.79], [3.93, 10.81, 1.3], [6.58, 1.42, 10.58], [7.15, 9.81, 7.17], [5.36, 4.75, 7.86], [0.65, 10.62, 6.82], [11.53, 10.69, 4.32], [4.38, 11.46, 5.9], [6.13, 6.27, 10.15], [10.43, 5.48, 6.38], [3.1, 10.54, 8.47], [3.66, 7.53, 9.21], [11.68, 1.32, 5.79], [1.88, 10.44, 2.83], [5.77, 0.15, 8.18], [8.15, 5.49, 7.87], [1.36, 0.14, 0.72], [10.58, 4.12, 9.13], [4.1, 3.97, 2.04], [8.81, 4.33, 3.88], [5.37, 11.44, 3.28], [7.46, 8.05, 11.67], [10.7, 7.19, 8.35], [9.4, 1.41, 4.61], [0.37, 1.56, 3.09], [9.21, 10.54, 5.5], [5.9, 8.94, 2.1], [8.64, 0.55, 7.36], [4.6, 8.4, 11.54], [7.57, 4.01, 10.03], [1.09, 5.63, 8.4], [4.76, 2.23, 6.66], [7.32, 1.94, 3.1], [1.29, 5.96, 5.68], [4.83, 2.17, 4.03], [0.57, 4.72, 11.04], [0.3, 9.17, 0.86], [9.31, 6.13, 10.44], [9.63, 9.02, 3.35], [10.68, 4.98, 1.86], [0.55, 9.76, 9.34], [10.7, 11.53, 1.95], [4.18, 2.31, 9.31], [9.44, 3.0, 6.82], [2.75, 2.67, 11.62], [5.81, 9.37, 9.48]]}}, "density": {"method": "The volume that VASP's r²SCAN gave after the learned potential's quench.", "known_error": "Against 31 measured amorphous metals it was 3% high on average, and its root-mean-square error in a change was 9%.", "g_per_cm3": 19.6}, "resistivity": {"method": "Calculated by the Kubo–Greenwood formula, in r²SCAN without spin, by our plane-wave PAW DFT code, at 500 eV on a shifted 3×3×3 mesh. The formula's delta function is broadened to a half-width of 0.1 eV at 1/e of its height. The conductivity is averaged over the axes. The structure is VASP's relaxed one, with no thermal motion, so the temperature enters only by the Fermi function. Spin–orbit coupling, localisation beyond the cell, and a real sample's impurities, voids and surfaces are left out.", "known_error": "It narrowly missed our bar on 93 measured amorphous metals with under 40% of Mn, Fe and Co. It was about 10% low on average, and the root-mean-square error of the logarithm was 26% (32% among films), against 53% for one constant. By a split made afterwards, the 71 that are based on transition metals give 21% against 28%, with 83% of clearly different pairs in the right order, where our bar is 85%. All ten that measure over 300 µΩ cm came out at 0.4 to 0.7 of that. Only one of the 93 held nitrogen, and none was a boride or phosphide of an early transition metal.", "at_300_k_microohm_cm": 158.0, "at_other_broadenings_microohm_cm": {"0.05 eV": 159.0, "0.2 eV": 151.0, "0.4 eV": 141.0}, "notes_on_the_results": {"cautions": ["Among the checked alloys that were calculated at 100 to 200 µΩ cm, one constant did as well as this method (22%), so a small difference from another such alloy may not be real."]}}, "density_of_states": {"method": "Our sums over the same levels, in r²SCAN without spin, by our plane-wave PAW DFT code, each broadened by exp(−x²/s²) with s = 0.15 eV, and counting both spins.", "known_error": "It wasn't checked against measurements. A measured Sommerfeld coefficient is larger than the bare one, by the electrons' coupling to vibrations and spins.", "at_the_fermi_level_per_ev_and_atom": 0.63}, "run_times": ["r²SCAN ground state and Kubo–Greenwood sums in our DFT code (102 atoms): 355 s on 16 vCPUs (AMD EPYC)."]}